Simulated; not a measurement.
{"formula": "RbVO3", "space_group": "Pbcm", "property": "spin–orbit splittings at the band edges", "method": {"name": "r²SCAN with spin–orbit coupling", "program": "dft", "known_error": "In our tests on 11 semiconductors with no atom heavier than tellurium, r²SCAN's split-off energies were typically 5% under the measured ones (in Carrier and Wei, arXiv:cond-mat/0403409), while its gaps are usually too narrow, and its spin splittings have had only one test against measurement (Sakano et al., arXiv:1205.3005)."}, "notes": ["The bands, and so the gap, were made self-consistent with spin–orbit coupling, with no atom moved.", "The crystal has an inversion, which with time reversal keeps every level twofold, so no band's spins are split.", "Coordinates of k are in the reciprocal axes of the conventional cell.", "The remaining notes are on the crystal's structure and ground state.", "In a chromate or an alkali metal's vanadate, the gap in r²SCAN can be too wide, as four were by 15 to 23% in our tests."], "caution": "The crystal's structure or ground state is in some doubt; see the notes after the results.", "structure": {"cell": {"a": 5.303, "b": 11.381, "c": 5.702}, "sites": [["Rb", "4d", 0.068, 0.1009, 0.25], ["V", "4d", 0.4666, 0.8346, 0.25], ["O", "4c", 0.4318, 0.25, 0], ["O", "4d", 0.1579, 0.8497, 0.25], ["O", "4d", 0.3975, 0.4633, 0.25]], "relaxed_in": "r²SCAN", "starting_structure": "a measured one from the Crystallography Open Database"}, "values": {"r²SCAN_gap_without_the_coupling_eV": 3.45, "r²SCAN_gap_with_the_coupling_eV": 3.45, "valence_top_at": "near k = (0.5, 0, 0.38)", "conduction_bottom_at": "zone-boundary point k = (0.5, 0, 0)", "valence_spin_splitting_meV": 0, "valence_spin_splitting_coefficient_α_eV_Å": 0, "conduction_spin_splitting_meV": 0, "conduction_spin_splitting_coefficient_α_eV_Å": 0}, "measured": ["Measured: band gap 3.1 eV (powder, 295 K, diffuse reflectance)."], "ground_state": {"method": "r²SCAN", "program": "dft", "energy_above_hull_meV_per_atom": 0, "magnetic_order": "none"}, "notes_on_the_results": {"notes": ["Without the coupling, neither edge is a threefold level that lies clear of the other bands, so no split-off energy is given.", "The remaining notes are on the crystal's structure and ground state.", "Learned potentials relaxed some other structures of this formula and put them higher, and DFT didn't calculate them, so one may still be lower."]}, "run_times": {"this_property": ["r²SCAN+SOC single point with band energies (20 atoms, 24 k-points, with a search for the band edges over many further k-points): 17 s on 16 vCPUs (AMD EPYC)."]}}